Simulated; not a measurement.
{"step": "NiCp(NO)* → Ni(Cp)* + NO*", "covered_by": "Ni*, 21 in the cell, or 22.4 a nm²", "abbreviations": {"Cp": "cyclopentadienyl, C5H5"}, "face": "NiAl(110)", "about": "Part of a network of reactions for the thermal atomic layer deposition of NiAl on itself. The slab was cut from the crystal at rev-vdW-DF2's lattice (a = 2.881 Å), and is 6.2 Å thick, with its lowest 50% of atoms held and Al and Ni outermost. In rev-vdW-DF2 it had the lowest surface energy of 8 endings of 5 low-index faces that aren't polar, each in its smallest cell, at chemical potentials midway between those of the film's equilibria with its two neighbouring solids. In rev-vdW-DF2's tests of this slab with Cl, CO and an adatom, a finer k-mesh than the energies' moved an energy of adsorption by up to 0.02 eV (1.2%), a wider cell (where the site was the same) by 0.01 eV (1.1%), and more held layers by 0.04 eV (2.9%), where the percentages are of those energies' mean size.", "method": "Plane-wave PAW DFT in our DFT code. rev-vdW-DF2 made the structures and vibrations, from starts that learned potentials proposed, and r²SCAN+rVV10, optB88-vdW and RPBE are single points on those structures. optB88-vdW is close kin to rev-vdW-DF2, so their agreement shows little. RPBE has no dispersion, so it binds large fragments too weakly, to the slab and to each other. A star marks what is adsorbed. Energies are electronic, with no zero-point energy unless they say so. PET-MAD ran with D3 dispersion. The slab is Al32Ni32, with its lowest 32 atoms held, in a cell of 0.94 nm² by 25 Å, with a dipole correction. Its k-mesh is 2×2 shifted for structures and 3×3 for energies, which are extrapolated from a Gaussian smearing of 0.2 eV. Each energy had a search for lower electronic states. rev-vdW-DF2's also tested for a magnet, and the other methods have spin only where it found one. In a bond or a structure the slab's atoms are marked (s) and the layer's (l), and z is from the slab's highest atom under the layer alone. Atoms count as bonded within 1.22 times the sum of their covalent radii plus 0.1 Å, and hollows of different stacking aren't told apart. Wavenumbers are with the slab held still, so by the reduced mass the stretch of a bond to one of its atoms is too low, by up to about half where that atom is much the lighter. The layer is held still too, so the stretch of a heavy atom's bond to one of its light atoms can be several times too low. The layer serves as the surface. Its atoms stay near their places in the lowest arrangement found in which all touch the slab, and none of the slab's moves by over about 1.8 Å. Each energy is taken against that layer alone. Whatever the equation names is added to the whole layer. Whether such a layer would form, or last at a process's temperature, isn't tested here. Each reactant and product is at its lowest found, in a cell of its own with the whole layer.", "the_layer_alone_in_rev-vdW-DF2": {"copies_by_their_bonds": {"Ni to 1 Al and 1 Ni": 8, "Ni to 2 Al and 1 Ni": 6, "Ni to 1 Al": 4, "Ni to 2 Al and 2 Ni": 2, "Ni to 1 Ni": 1}, "contacts_of_bonding_length_between_copies": {"Ni–Ni": 63}}, "search": "The learned potential PET-MAD began 18 scans and 40 guesses with the bonds half made, and refined the lowest. DFT tried 3 of its lowest paths, and a lower one may exist. Moves between sites are taken to be faster than the step.", "known_errors": ["Against 15 barriers of small molecules on Ru, Rh, Ir and NiAl, derived from measurements (three are those of functionals that match molecular beams, one of them RPBE), the mean absolute error was 0.41 eV (46% of the mean size) in rev-vdW-DF2, 0.50 (55%) in r²SCAN+rVV10, 0.35 (39%) in optB88-vdW and 0.16 (18%) in RPBE. On average rev-vdW-DF2 put the 7 from the gas 0.56 eV (77%) too low, the 5 splittings on the surface 0.29 eV (31%) too low and the 3 recombinations 0.28 eV (22%) too high. In rev-vdW-DF2, 29 differences between them of over 0.2 eV (0.87 on average) were 58% off, and 86% had the right sign. So rev-vdW-DF2 missed our pass mark (0.2 eV and 25%, with differences under 50% off and 85% right in sign). RPBE met it. Trends between faces are barely tested. No measured case had a halogen, a precursor or a large ligand, or was on Mo or a silicide.", "In all 26 whole reactions that were checked against tabulated enthalpies (of metal halides, carbonyls and RuO₄), all four methods put the way from the gaseous precursor to the film too far uphill, by a mean 1.6 to 1.9 eV a molecule (47% to 57% of the mean size). Their spread doesn't show this error, and how it's shared among the steps is unknown.", "That check is of clean faces. Among spectators only two values were checked, water's binding among O on Ru and CO's barrier to burning among O on Rh (with 0.44 of a layer, against the measured 0.5), and the mean absolute error was 0.18 eV (20% of the mean size) in rev-vdW-DF2, 0.33 (37%) in r²SCAN+rVV10, 0.18 (21%) in optB88-vdW and 0.27 (30%) in RPBE. These are too few for a pass.", "A lower arrangement may exist. A fragment that is no step's reactant has seldom had such a start.", "Of 161 random states and tops on covered faces, a search twice as long from another seed found one lower by over 0.1 eV for 29 (18%), by 1.12 eV at most, and only a higher one for 25. It found one for 1 of the 2 that had none.", "In 14 random cases with no spin in the narrower cells, VASP's r²SCAN+rVV10 gave the saddles' heights over their two ends within 0.008 eV of this program's on average (1.0% of their mean size), and 0.04 eV at worst."], "outcome": "The top is a saddle that was converged on DFT's forces, with a negative curvature along its mode. DFT relaxations from its two sides gave the structures before and after it. Those could stop at 0.05 eV/Å, so either may be a shelf and no true minimum.", "top_above_the_reactants_eV": {"covered": {"rev-vdW-DF2": 0.41, "r²SCAN+rVV10": 0.14, "optB88-vdW": 0.46, "RPBE": 0.98, "range": "0.84 eV, 169% of their mean size (0.32 eV without RPBE)"}, "clean": {"rev-vdW-DF2": 0.6, "r²SCAN+rVV10": 0.63, "optB88-vdW": 0.61, "RPBE": 0.66}}, "top_above_the_free_molecule_eV": {"covered": {"rev-vdW-DF2": -3.1, "r²SCAN+rVV10": -3.4, "optB88-vdW": -3.27, "RPBE": -1.77, "range": "1.63 eV, 56% of their mean size (0.30 eV without RPBE)", "signs": "agree"}, "clean": {"rev-vdW-DF2": -1.51, "r²SCAN+rVV10": -1.87, "optB88-vdW": -1.62, "RPBE": 0.08}}, "rise_of_the_top_from_the_clean_face_eV": {"rev-vdW-DF2": -1.59, "r²SCAN+rVV10": -1.53, "optB88-vdW": -1.65, "RPBE": -1.85, "range": "0.32 eV, 19% of their mean size (0.12 eV without RPBE)", "signs": "agree"}, "rates": {"about": "By transition-state theory, at kT/h over the highest in free energy of the top and the two sides, with no tunnelling, diffusion or count of equivalent paths. Where two fragments meet, a constant is per site, and is to be multiplied by both coverages. The adsorbate's atoms vibrate harmonically on a rigid slab, with imaginary modes and those under 50 cm⁻¹ raised to that, which understates the entropy of what is loosely bound. They leave out the layer's own vibrations and the entropy of its arrangements. The products apart have no energy here, so no rise to them is counted.", "°C": [200, 300, 400], "forward": {"rev-vdW-DF2_zero_point_change_to_the_top_eV": -0.01, "rev-vdW-DF2_prefactor_over_the_top_at_300_°C_per_s": "1.3e+12", "log10_rate_constant_per_s": {"rev-vdW-DF2": [7.9, 8.6, 9.2], "r²SCAN+rVV10": [10.8, 11.0, 11.2], "optB88-vdW": [7.3, 8.2, 8.7], "RPBE": [1.8, 3.6, 4.9], "range": [9.0, 7.4, 6.3], "range_without_RPBE": [3.5, 2.8, 2.5]}}, "from_the_gas": {"about": "Of an ideal gas that is trapped at every collision, and then either leaves or takes this step, on 15 sites a nm².", "collisions_per_site_and_s_at_10_Pa": [6500.0, 5900.0, 5500.0], "log10_chance_per_collision": {"rev-vdW-DF2": [0.0, 0.0, 0.0], "r²SCAN+rVV10": [0.0, 0.0, 0.0], "optB88-vdW": [0.0, 0.0, 0.0], "RPBE": [0.0, 0.0, 0.0], "range": [0.0, 0.0, 0.0], "range_without_RPBE": [0.0, 0.0, 0.0]}}}, "in_rev-vdW-DF2": {"apart": {"NiCp(NO)*": "Ni to 6 Ni; C to 1 Ni (×5); N to 1 Ni"}, "along_the_path": {"before": {"eV_against_the_top_on_the_structures_mesh": -0.39, "parting_Ni1–N12_Å": 1.83, "bonded": "Ni to 7 Ni; C to 1 Ni (×3); N to 2 Ni; O to 1 Ni"}, "top": {"eV_against_the_top_on_the_structures_mesh": 0.0, "parting_Ni1–N12_Å": 2.23, "bonded": "Ni to 7 Ni; C to 1 Ni (×3); N to 3 Ni; O to 1 Ni"}, "after": {"eV_against_the_top_on_the_structures_mesh": -0.09, "parting_Ni1–N12_Å": 2.74, "bonded": "Ni to 7 Ni; C to 1 Ni (×3); N to 3 Ni; O to 1 Ni"}}, "at_the_top": {"bonds_to_the_slab_Å": {"Ni1–Ni(l)": [2.43, 2.46, 2.46, 2.47, 2.49, 2.49, 2.73], "C2–Ni(l)": [1.99], "C8–Ni(l)": [2.07], "C10–Ni(l)": [2.06], "N12–Ni(l)": [1.82, 1.85, 2.03], "O13–Ni(l)": [1.91]}, "own_bonds_Å": {"Ni1–C4": 2.07, "C2–C4": 1.46, "Ni1–C6": 2.07, "C4–C6": 1.43, "C6–C8": 1.46, "C2–C10": 1.46, "C8–C10": 1.43, "Ni1–N12": 2.23, "N12–O13": 1.31}, "bader_charge_e": -0.93, "bader_charges_e": {"Ni1": 0.25, "C2": -0.12, "C4": -0.12, "C6": -0.11, "C8": -0.12, "C10": -0.12, "N12": -0.38, "O13": -0.54}, "work_function_eV": {"the_layer_alone": 5.3, "with_it": 4.44}, "moment_of_the_cell_μB": {"the_layer_alone": 1.29, "with_it": 3.9}, "wavenumbers_cm-1": "215i 78 87 92 161 167 171 194 297 342 345 358 372 500 573 588 725 736 744 771 774 836 843 931 949 1000 1019 1038 1049 1223 1268 1294 1344 1372 3054 3092 3101 3109 3114", "structure_Å": "Ni1 0.00 0.00 3.33; C2 -0.05 2.41 4.87; H3 0.55 3.30 5.09; C4 0.44 1.05 5.06; H5 1.48 0.81 5.27; C6 -0.69 0.19 5.27; H7 -0.65 -0.82 5.68; C8 -1.89 1.02 5.28; H9 -2.85 0.68 5.67; C10 -1.50 2.38 5.06; H11 -2.11 3.26 5.26; N12 0.58 -2.13 3.00; O13 0.13 -2.99 3.89; Ni(l) 1.99 -1.17 2.39; Ni(l) 1.38 0.93 1.50; Ni(l) -2.22 -0.81 2.64; Ni(l) -1.11 0.89 1.32; Ni(l) -2.23 1.58 3.31; Ni(l) -0.26 -1.53 1.46; Ni(l) 0.01 2.45 2.89; Ni(l) 1.37 -3.50 1.74; Ni(l) -0.58 -4.36 2.78"}}, "notes": ["NiCp(NO)* is bound differently on the clean face (Ni to 1 Al and 2 Ni; N to 2 Al and 1 Ni; O to 1 Al), so the two faces' values are of unlike states.", "The two faces' tops are bound in unlike ways, so their difference includes a change of path."], "doubts": ["Some of these results are doubtful; see the notes after them."], "notes_on_the_results": {"doubts": ["NiCp(NO)* moves distant atoms of the slab or the layer by up to 0.65 Å, so its energy may include a change of the face itself.", "NiCp(NO)* has a moment in r²SCAN+rVV10 that differs from rev-vdW-DF2's by over 2 μB, so that energy may include the slab's own magnetism.", "In rev-vdW-DF2 1 of 5 starts of NiCp(NO)* didn't stay as they were. The lowest of those moved an atom of the surface by 2.2 Å, 0.17 eV above the given state.", "The top moves an atom of the slab or the layer by 1.53 Å, so it doesn't simply lie on the face as that was cut.", "The top has a moment in r²SCAN+rVV10 that differs from rev-vdW-DF2's by over 2 μB, so that energy may include the slab's own magnetism.", "The layer alone has a moment in r²SCAN+rVV10 and RPBE that differs from rev-vdW-DF2's by over 2 μB, so that energy may include the slab's own magnetism.", "The layer alone had the program's warning on its electronic state: unconfirmed state."]}, "run_times": ["a search for a fragment's layers with the learned potential PET-MAD (86 atoms): 1,406 s on 16 vCPUs (AMD EPYC).", "anneals by molecular dynamics, and relaxations with a learned potential, and not DFT (85 atoms): 86 s on one shared H100.", "relaxations with a learned potential, and not DFT (85 atoms): 1 s on one shared H100.", "rev-vdW-DF2 relaxation of a slab in our DFT code, 5 runs (85 atoms): 142 to 375 s each on 16 vCPUs (AMD EPYC, Intel Xeon).", "rev-vdW-DF2 single point on a slab in our DFT code, with a search for lower electronic states, 4 runs (85 to 98 atoms): 182 to 827 s each on 16 vCPUs (AMD EPYC, Intel Xeon).", "a search for a fragment's poses with the learned potential PET-MAD (98 atoms): 1,317 s on 16 vCPUs (Intel Xeon).", "a search for a step's saddles with the learned potential PET-MAD (98 atoms): 1,057 s on 16 vCPUs (AMD EPYC).", "rev-vdW-DF2 search for a saddle and its ends in our DFT code, with the learned potential PET-MAD choosing the steps (98 atoms): 2,183 s on 16 vCPUs (Intel Xeon).", "r²SCAN+rVV10 single point on a slab in our DFT code, with a search for lower electronic states, 2 runs (85 to 98 atoms): 849 to 1,963 s each on 16 vCPUs (Intel Xeon).", "optB88-vdW single point on a slab in our DFT code, with a search for lower electronic states, 2 runs (85 to 98 atoms): 577 to 643 s each on 16 vCPUs (AMD EPYC, Intel Xeon).", "RPBE single point on a slab in our DFT code, with a search for lower electronic states, 2 runs (85 to 98 atoms): 202 to 316 s each on 16 vCPUs (AMD EPYC).", "rev-vdW-DF2 force constants of an adsorbate by finite differences in our DFT code, 3 runs (98 atoms): 1,064 to 1,199 s each on 16 vCPUs (AMD EPYC, Intel Xeon)."]}